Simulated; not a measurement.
{"formula": "Li8N2Se", "space_group": "I4_1md", "property": "core-level shift in X-ray photoemission", "of": {"line": "Se 3d", "reference": "2H-NbSe₂, in space group 194"}, "method": {"name": "r²SCAN without spin–orbit coupling, with a core electron taken out of one atom in a supercell of 88 atoms, and the valence electrons relaxed (ΔSCF). Our own script subtracts the reference crystal's result", "program": "VASP 6.6.1, with our DFT code and pydefect 0.10.1 for a charged supercell's images", "known_error": "In our tests on 31 lines of mostly covalent crystals with a gap and no oxygen or halogen, it missed the measured shifts by 0.3 eV on average, usually too high, and by about 0.9 in diamond, AlN and ZnS, while in ionic oxides most shifts were about 1 eV too high."}, "notes": ["The hole leaves the supercell charged. The screening part includes a correction of +0.42 eV for its periodic images, with the electrons' permittivity of 5.0 that our DFT code gives in r²SCAN.", "Counted from the valence band's top, as the known error's measurements of such crystals are too, a shift tells as much of that top as of the atom's charge. Counted from the Fermi level, as most spectra are, the line would lie higher by up to that top's real distance from the conduction band. The top is r²SCAN's, whose error differs between kinds of state, so a small shift between two crystals with unlike tops may be the functional's.", "A positive shift is a higher binding energy than the reference's. The initial-state part is from the level's depth in the ground state, and the screening part is positive where the hole is screened less well than in the reference. Satellites, vibrations and surfaces are left out.", "The level's depth is from the crystal's own cell, and the screening part from two runs of the supercell with the same settings, with the hole and without. There the hole's atom is a species of its own, and the others may have softer PAW files.", "The reference was calculated at its measured structure.", "The remaining notes are on the crystal's structure and ground state.", "The gap in r²SCAN is typically 20 to 30% too narrow, by our tests."], "values": {"binding_energy_from_the_valence_band_top_eV": 53.85, "binding_energy_shift_eV": 0.75, "initial_state_part_eV": -0.23, "screening_part_eV": 0.98, "counted_from": "the valence band's top", "reference_counted_from": "the Fermi level"}, "structure": {"cell": {"a": 7.02, "c": 9.897}, "sites": [["Li", "4a", 0, 0, 0], ["Li", "4a", 0, 0, 0.4229], ["Li", "8b", 0, 0.1533, 0.1935], ["Li", "16c", 0.1881, 0.2353, 0.5584], ["N", "8b", 0, 0.2685, 0.3841], ["Se", "4a", 0, 0, 0.7349]], "relaxed_in": "r²SCAN", "starting_structure": "a calculated one from the Materials Project"}, "ground_state": {"method": "r²SCAN", "program": "our DFT code", "energy_above_hull_meV_per_atom": 0, "magnetic_order": "none"}, "run_times": {"this_property": ["Our DFT code, r²SCAN DFPT permittivity and Born charges with their ground state (22 atoms, 75 k-points, further k-points of its own for the field's response): 16 s on 16 vCPUs (AMD EPYC).", "pydefect, image-charge correction: 2 s on 4 vCPUs (AMD EPYC).", "Its runs, timed or not, include those on its reference."]}}